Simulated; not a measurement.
{"formula": "GaF3", "space_group": "R-3c", "property": "relaxed structure and ground state", "method": {"name": "vdW-DF-cx", "program": "VASP 6.6.1", "in_general": "The crystal is relaxed with density functional theory in VASP, a plane-wave PAW code, using vdW-DF-cx, a nonlocal van der Waals functional, with spin. DFT starts from a learned potential's guess (PET-MAD or PET-OMat) where that lies near the starting structure, and from the starting structure too where the guess goes far. A few collinear magnetic orders are tried wherever a moment survives, and the relaxation keeps the starting symmetry unless such an order lowers it. All this is at 0 K, for perfectly ordered crystals, without zero-point energy, spin–orbit coupling or a Hubbard U. VASP gives the energies, forces and stresses, and our own optimiser moves the atoms and the cell, with the stress corrected for the finite cutoff."}, "structure": {"cell": {"a": 4.931, "c": 13.23}, "sites": [["Ga", "6b", 0, 0, 0], ["F", "18e", 0.3714, 0, 0.25]], "relaxed_in": "vdW-DF-cx", "starting_structure": "a measured one from the Crystallography Open Database", "before_relaxation": {"space_group": "R-3c", "cell": {"a": 5.012, "c": 12.99}, "sites": [["Ga", "6b", 0, 0, 0], ["F", "18e", 0.3924, 0, 0.25]]}}, "values": {"volume_Å3_per_atom": 11.61, "density_g_per_cm3": 4.53, "formation_energy_eV_per_atom": -2.649, "band_gap_eV": 5.05, "least_direct_gap_eV": 5.09, "magnetic_order": "none"}, "measured": ["Measured at an unlisted temperature: a = 5.012 Å and c = 12.990 Å (Zeitschrift für Kristallographie - New Crystal Structures 216, 18, 2001; COD 8100893). The relaxed volume is 1.4% smaller. In the measured cell, the relaxed fractional coordinates put every atom within 0.11 Å of its measured place."], "notes_on_the_results": {"notes": ["Relaxed GaF₃: space group R-3c, 8 atoms in the primitive cell, 11.61 Å³ per atom, 4.53 g/cm³", "Neighbours: Ga has 6 F at 1.91 Å [GaF₆ octahedron]. F has 2 Ga at 1.91 Å (141° apart). The shortest Ga–Ga distance is 3.60 Å.", "Formation energy: −2.649 eV per atom, from α-Ga (space group Cmce) and F₂ molecules.", "Magnetism: no moments survive from a start with parallel spins.", "Band gap (vdW-DF-cx): 5.05 eV, indirect, from a point near k = (0.15, 0.11, 0.04) to Γ. The least direct gap is 5.09 eV, at Γ. Here k is in the reciprocal axes of the conventional cell."]}, "run_times": {"this_calculation": ["VASP, vdW-DF-cx single point, 2 runs (8 atoms): 31 s (6×6×6 k-mesh) and 33 s (4×4×4 k-mesh, spin-polarised, light settings) on 16 vCPUs (Intel Xeon).", "The learned potential PET-OMat, finite-difference Hessian to precondition DFT's relaxation (8 atoms): 10 s on 4 vCPUs (AMD EPYC).", "VASP, vdW-DF-cx relaxation (8 atoms, 4×4×4 k-mesh, 4 steps): 91 s on 16 vCPUs (AMD EPYC).", "VASP, vdW-DF-cx single point with band energies (8 atoms, 100 k-points, bands at 113 k-points): 43 s on 16 vCPUs (Intel Xeon).", "Together these used 53 vCPU-minutes."]}}